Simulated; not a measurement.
{"formula": "Sr2ScO3I", "space_group": "P4/nmm", "property": "spin–orbit splittings at the band edges", "method": {"name": "r²SCAN with spin–orbit coupling", "program": "dft", "known_error": "In our tests on 11 semiconductors with no atom heavier than tellurium, r²SCAN's split-off energies were typically 5% under the measured ones (in Carrier and Wei, arXiv:cond-mat/0403409), while its gaps are usually too narrow, and its spin splittings have had only one test against measurement (Sakano et al., arXiv:1205.3005)."}, "notes": ["The bands, and so the gap, were made self-consistent with spin–orbit coupling, with no atom moved.", "The crystal has an inversion, which with time reversal keeps every level twofold, so no band's spins are split.", "The remaining notes are on the crystal's structure and ground state.", "The gap in r²SCAN+rVV10 is typically 20 to 30% too narrow, by our tests.", "With spin–orbit coupling a gap in r²SCAN+rVV10 is usually too narrow, so it needn't be nearer the real one than the gap without."], "structure": {"origin_choice": 2, "cell": {"a": 4.102, "c": 16.128}, "sites": [["Sr", "2c", 0.25, 0.25, 0.0837], ["Sr", "2c", 0.25, 0.25, 0.3006], ["Sc", "2c", 0.25, 0.25, 0.8141], ["O", "2c", 0.25, 0.25, 0.9358], ["O", "4f", 0.75, 0.25, 0.205], ["I", "2c", 0.25, 0.25, 0.5964]], "relaxed_in": "r²SCAN+rVV10", "starting_structure": "a guess, made by putting other elements into another crystal's structure, and relaxing or resizing it with learned potentials"}, "values": {"r²SCAN_gap_without_the_coupling_eV": 4.39, "r²SCAN_gap_with_the_coupling_eV": 4.08, "valence_top_at": "Γ", "conduction_bottom_at": "Γ", "valence_spin_splitting_meV": 0, "valence_spin_splitting_coefficient_α_eV_Å": 0, "conduction_spin_splitting_meV": 0, "conduction_spin_splitting_coefficient_α_eV_Å": 0}, "ground_state": {"method": "r²SCAN+rVV10", "program": "dft", "energy_above_hull_meV_per_atom": 0, "magnetic_order": "none"}, "notes_on_the_results": {"notes": ["Without the coupling, neither edge is a threefold level that lies clear of the other bands, so no split-off energy is given."]}, "run_times": {"this_property": ["r²SCAN single point, 2 runs (14 atoms): 7 s (32 k-points) and 11 s (243 k-points) on 4 vCPUs (AMD EPYC).", "r²SCAN single point with band energies, 2 runs (14 atoms, 32 k-points): 5 s (bands at 6 k-points) and 12 s (bands at 43 k-points) on 4 vCPUs (AMD EPYC).", "r²SCAN+SOC single point with band energies (14 atoms, 32 k-points, with a search for the band edges over many further k-points): 13 s on 16 vCPUs (Intel Xeon).", "Together these used 5.8 vCPU-minutes."]}}